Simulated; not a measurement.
{"formula": "C8H16N2O8S2", "space_group": "P2_1/c", "property": "orbital make-up of the electronic states", "method": {"name": "r²SCAN+rVV10, with Löwdin's projections of the states", "program": "our DFT code", "known_error": "In our tests on 61 crystals, our DFT code and VASP agreed within 0.05 eV on a centre and 1 point on a share nine times in ten, but another choice of orbitals often changes a share by 10 to 60% of itself, and typically moves a centre by 0.1 eV, or by 0.3 for an early metal's d and 0.7 for a metal's p."}, "notes": ["Our DFT code projects the states on free atoms' orbitals, made orthogonal by Löwdin's method, and our own script averages over energy, so counts and shares are approximate.", "A shell's centre is the mean energy of the middle 80% of its filled states, over all its element's atoms, and its marks are the means around their 10% and 90% points. Its count includes its share of the bonds, so a formally empty shell has one too.", "What a shell has below the lowest energy that is counted, as in the 2s bands of N, O and F, is left out, so its count can be short.", "Energies are from the valence-band top, and states are counted down to −12 eV. A shell may have gaps between its marks, so its centre is a mean and needn't be a level. Weight in a distant band can pull a mark far out, and the centre too.", "The shares of the highest filled and the lowest empty state are means over any states that are degenerate with them. Those within 0.3 eV can differ, since a flatter band nearby can outweigh that state.", "The rest of the states lies in shells that aren't named, such as most elements' outer s, or in no orbital, as between the atoms.", "The remaining notes are on the crystal's structure and ground state.", "In a crystal of molecules, the gap in r²SCAN+rVV10 was typically 35 to 45% narrower than by G₀W₀ in our tests."], "structure": {"cell": {"a": 7.228, "b": 12.528, "c": 8.947, "beta": 124.55}, "sites": [["C", "4e", 0.0814, 0.0415, 0.1696], ["C", "4e", 0.0877, 0.0355, 0.9063], ["C", "4e", 0.1781, 0.0872, 0.3517], ["C", "4e", 0.1888, 0.0763, 0.8133], ["H", "4e", 0.045, 0.1136, 0.3661], ["H", "4e", 0.0581, 0.1087, 0.6804], ["H", "4e", 0.2673, 0.0105, 0.7878], ["H", "4e", 0.2723, 0.0255, 0.4547], ["H", "4e", 0.2744, 0.1365, 0.1223], ["H", "4e", 0.2481, 0.7478, 0.8466], ["H", "4e", 0.289, 0.154, 0.3787], ["H", "4e", 0.3142, 0.1373, 0.893], ["O", "4e", 0.2141, 0.7096, 0.7333], ["O", "4e", 0.2894, 0.6296, 0.1187], ["O", "4e", 0.2984, 0.6914, 0.5148], ["O", "4e", 0.4066, 0.2504, 0.1798], ["N", "4e", 0.159, 0.0725, 0.0713], ["S", "4e", 0.3565, 0.7402, 0.169]], "relaxed_in": "r²SCAN+rVV10", "starting_structure": "a measured one from the Crystallography Open Database"}, "values": {"filled_shells": {"C 2p": {"electrons_per_atom": 2.8, "centre_eV": -4.55, "lower_mark_eV": -8.2, "upper_mark_eV": -2.0}, "H 1s": {"electrons_per_atom": 0.6, "centre_eV": -5.07, "lower_mark_eV": -9.9, "upper_mark_eV": -2.9}, "O 2p": {"electrons_per_atom": 4.9, "centre_eV": -2.97, "lower_mark_eV": -7.2, "upper_mark_eV": -0.5}, "N 2p": {"electrons_per_atom": 3.2, "centre_eV": -6.27, "lower_mark_eV": -9.9, "upper_mark_eV": -2.8}, "S 3p": {"electrons_per_atom": 1.3, "centre_eV": -6.14, "lower_mark_eV": -8.8, "upper_mark_eV": -3.6}}, "shares_within_0.3_eV_of_the_valence_band_top_percent": {"O 2p": 47, "C 2p": 44, "H 1s": 8, "the rest": 1}, "shares_within_0.3_eV_of_the_conduction_band_bottom_percent": {"C 2p": 48, "N 2p": 43, "H 1s": 4, "O 2p": 1, "the rest": 4}, "shares_of_the_highest_filled_state_percent": {"O 2p": 47, "C 2p": 45, "H 1s": 7, "the rest": 1}, "shares_of_the_lowest_empty_state_percent": {"C 2p": 46, "N 2p": 43, "H 1s": 5, "O 2p": 1, "the rest": 4}}, "ground_state": {"method": "r²SCAN+rVV10", "program": "our DFT code", "energy_above_hull_meV_per_atom": 153, "magnetic_order": "none"}, "run_times": {"this_property": ["Our DFT code, r²SCAN+rVV10 single point with density of states (72 atoms, 48 k-points, 320-point k-mesh for the density of states): 2.9 min on 16 vCPUs (Intel Xeon)."]}}